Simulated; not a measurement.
{"formula": "Hf6P2N", "space_group": "C2/m", "property": "Bader charges", "method": {"name": "r²SCAN, with Bader's analysis of the density", "program": "our DFT code", "known_error": "In our tests on over 100 crystals, our DFT code's and VASP's mean charges of an element differed by 0.01 e in the median, and by about 0.3 e at most, in perchlorates, where our DFT code's match a calculation with all the electrons."}, "notes": ["Sites are numbered by element in the order of the structure's list, and are given only where an element's atoms differ by 0.05 e or more.", "A Bader charge is not an oxidation state: in a salt it's usually smaller, and in an alloy it also counts how the atoms share the space.", "Our own script averages the atoms' charges, and gives any maximum of the density on a bond between two like atoms of a non-metal or metalloid to those atoms.", "Electrons between the atoms, as in an electride, count as an atom's unless the density has a maximum there.", "The values leave out spin–orbit coupling."], "values": {"mean_charges_e": {"Hf": 1.0, "P": -2.03, "N": -1.96}, "charges_of_unlike_sites_e": {"Hf1": 1.12, "Hf2": 0.61, "Hf3": 1.28}, "mean_basin_volumes_Å3": {"Hf": 16.5, "P": 21.1, "N": 11.8}}, "structure": {"cell": {"a": 10.76, "b": 3.425, "c": 8.306, "beta": 91.04}, "sites": [["Hf", "4i", 0.0604, 0, 0.7465], ["Hf", "4i", 0.3595, 0, 0.5573], ["Hf", "4i", 0.3647, 0, 0.9503], ["P", "4i", 0.2501, 0, 0.2497], ["N", "2a", 0, 0, 0]], "relaxed_in": "r²SCAN", "starting_structure": "a calculated one, made by putting other elements into a structure from the Materials Project or the Crystallography Open Database and relaxing it with the learned potential PET-OMat"}, "ground_state": {"method": "r²SCAN", "program": "our DFT code", "energy_above_hull_meV_per_atom": 19, "magnetic_order": "none"}, "run_times": {"this_property": ["Our DFT code, r²SCAN single point with Bader charges (9 atoms, 576 k-points): 20 s on 16 vCPUs (AMD EPYC)."]}}